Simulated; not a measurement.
{"formula": "CrTa2O5N", "space_group": "Cmmm", "property": "orbital make-up of the electronic states", "method": {"name": "r²SCAN+U (U = 1 eV on Cr), with Löwdin's projections of the states", "program": "our DFT code", "known_error": "In our tests on eleven compounds of Cr to Ni, VASP's U, which acts on other orbitals than our DFT code's, gave the d states 1 to 9 points more of the valence edge, in one made the lowest empty state another band's, and moved the d states' centre up by up to 0.4 eV and the anion's p down by up to 0.6 in the five where those were compared, while another choice of orbitals often changes a share by 10 to 60% of itself."}, "notes": ["Our DFT code projects the states on free atoms' orbitals, made orthogonal by Löwdin's method, and our own script averages over energy, so counts and shares are approximate.", "A shell's centre is the mean energy of the middle 80% of its filled states, over all its element's atoms, and its marks are the means around their 10% and 90% points. Its count includes its share of the bonds, so a formally empty shell has one too.", "What a shell has below the lowest energy that is counted, as in the 2s bands of N, O and F, is left out, so its count can be short.", "Energies are from the valence-band top, and states are counted down to −12 eV. A shell may have gaps between its marks, so its centre is a mean and needn't be a level. Weight in a distant band can pull a mark far out, and the centre too.", "The U lowers the filled states of the shell that it acts on and raises the empty ones, so these figures depend on its size.", "The shares of the highest filled and the lowest empty state are means over any states that are degenerate with them. Those within 0.3 eV can differ, since a flatter band nearby can outweigh that state.", "The rest of the states lies in shells that aren't named, such as most elements' outer s, or in no orbital, as between the atoms. Most metals' empty p shells aren't projected on, so their neighbours' counts and shares take in part of that weight.", "These states are calculated without spin–orbit coupling, which would split Ta 5d.", "The remaining notes are on the crystal's structure and ground state.", "In our tests on oxides, the gap in r²SCAN with a U missed measured ones by 0.5 eV on average, and was about as often too wide as too narrow.", "r²SCAN+U can choose the wrong magnetic order, or give one to a crystal that really has none."], "caution": "The crystal's structure or ground state is in some doubt; see the notes after the results.", "structure": {"cell": {"a": 6.605, "b": 6.653, "c": 9.197}, "sites": [["Cr", "2a", 0, 0, 0], ["Cr", "2c", 0.5, 0, 0.5], ["Ta", "4k", 0, 0, 0.3434], ["Ta", "4l", 0, 0.5, 0.1679], ["O", "4i", 0, 0.3048, 0], ["O", "8n", 0, 0.3052, 0.3271], ["O", "8o", 0.1987, 0, 0.1631], ["N", "4h", 0.1968, 0, 0.5]], "relaxed_in": "r²SCAN+U (U = 1 eV on Cr)", "starting_structure": "a calculated one from the Alexandria database"}, "values": {"filled_shells": {"Cr 3d": {"electrons_per_atom": 4.1, "centre_eV": -2.46, "lower_mark_eV": -5.4, "upper_mark_eV": -0.6}, "Ta 5d": {"electrons_per_atom": 2.3, "centre_eV": -4.56, "lower_mark_eV": -6.4, "upper_mark_eV": -1.6}, "O 2p": {"electrons_per_atom": 4.9, "centre_eV": -3.82, "lower_mark_eV": -6.1, "upper_mark_eV": -1.6}, "N 2p": {"electrons_per_atom": 4.1, "centre_eV": -2.31, "lower_mark_eV": -4.9, "upper_mark_eV": -0.7}}, "shares_within_0.3_eV_of_the_valence_band_top_percent": {"N 2p": 37, "Cr 3d": 28, "O 2p": 19, "Ta 5d": 15, "the rest": 2}, "shares_within_0.3_eV_of_the_conduction_band_bottom_percent": {"Ta 5d": 50, "Cr 3d": 35, "O 2p": 5, "N 2p": 3, "the rest": 7}, "shares_of_the_highest_filled_state_percent": {"N 2p": 35, "Cr 3d": 31, "O 2p": 20, "Ta 5d": 12, "the rest": 2}, "shares_of_the_lowest_empty_state_percent": {"Ta 5d": 52, "Cr 3d": 40, "O 2p": 1, "N 2p": 1, "the rest": 5}}, "ground_state": {"method": "r²SCAN+U", "program": "our DFT code", "energy_above_hull_meV_per_atom": 44, "magnetic_order": "antiferromagnetic"}, "notes_on_the_results": {"notes": ["The remaining notes are on the crystal's structure and ground state.", "In rougher runs, whose k-points may differ, another magnetic order lies only 2.5 meV per Cr above the one that is given, and has a gap in r²SCAN+U that is about 0.5 eV narrower."]}, "run_times": {"this_property": ["Our DFT code, r²SCAN+U single point with density of states (36 atoms, 54 k-points, 432-point k-mesh for the density of states, spin-polarised): 7.5 min on 16 vCPUs (AMD EPYC)."]}}